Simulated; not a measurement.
{"formula": "Ba3Np2PuO9", "space_group": "P-3m1", "property": "relaxed structure and formation energy", "method": {"name": "r²SCAN+U (U = 1 eV on Np and 1 eV on Pu)", "program": "dft", "known_error": "On 18 oxides and halides of Np and Pu in our tests, each left out of the fit of its elements' energies, it missed measured formation enthalpies by 0.04 eV per atom on average, but, partly against estimated enthalpies, it put some halides 0.05 to 0.27 too low."}, "notes": ["A learned potential took the relaxation's first steps, and DFT finished it. No distortion of lower symmetry was looked for, except any that an order of spins or orbitals brings, so the crystal may be unstable against one.", "The values with spin–orbit coupling rest on a further run, with no atom moved and the spins started along c. All the others leave it out.", "The hull is built from a list of measured and predicted phases of these elements, in the same method. Most of those were relaxed by a learned potential and then loosely by DFT, which in a few left the potential's cell as it was.", "The energies of the metals with a U, and of O₂, F₂ and Cl₂, each have a shift that is fitted to measured formation enthalpies.", "The density takes Pu's mass number as 244.", "A label such as Ba1 counts that element's sites, in the structure's order.", "The formation energy is relative to bcc Ba, Np's fitted energy, Pu's fitted energy and O₂'s fitted energy.", "Our list of phases has no other structure of this formula, so none was compared.", "The moments on neptunium and plutonium are the spins alone, without the orbital moment, which opposes the spin and is usually as large or larger. The real moments on neptunium and plutonium, and their order, may be quite different, or they may vanish.", "Neptunium and plutonium have no stable isotopes, so this crystal is radioactive.", "Its gap is called direct or indirect in the zone of the magnetic cell, which is twice as large as the crystal's primitive cell and folds its bands.", "The formation energy isn't corrected for spin–orbit coupling.", "In our tests on NpO₂ and PuO₂, the gap in r²SCAN+U was 0.9 to 1.4 eV too narrow (against the measured gaps in McCleskey et al., J. Appl. Phys. 113, 013515, 2013).", "r²SCAN+U can choose the wrong magnetic order, or give one to a crystal that really has none."], "caution": "Some of these results are doubtful; see the notes after them.", "structure": {"cell": {"a": 6.264, "c": 7.698}, "sites": [["Ba", "1a", 0, 0, 0], ["Ba", "2d", "1/3", "2/3", 0.3322], ["Np", "2d", "1/3", "2/3", 0.833], ["Pu", "1b", 0, 0, 0.5], ["O", "3e", 0.5, 0, 0], ["O", "6i", 0.1656, 0.8344, 0.6676]], "relaxed_in": "r²SCAN+U (U = 1 eV on Np and 1 eV on Pu)", "before_relaxation": {"source": "a calculated one from the Alexandria database", "space_group": "P-3m1", "cell": {"a": 6.258, "c": 7.664}, "sites": [["Ba", "1a", 0, 0, 0], ["Ba", "2d", "1/3", "2/3", 0.3354], ["Np", "2d", "1/3", "2/3", 0.8334], ["Pu", "1b", 0, 0, 0.5], ["O", "3e", 0.5, 0, 0], ["O", "6i", 0.1689, 0.8311, 0.6699]]}}, "values": {"formation_energy_eV_per_atom": -3.379, "energy_above_hull_meV_per_atom": 44, "band_gap_eV": 1.44, "gap_is_direct": true, "least_direct_gap_eV": 1.44, "density_g_per_cm3": 8.09, "volume_Å3_per_atom": 17.44, "magnetic_order": "antiferromagnetic", "kind_of_order_is_decided_in_this_method": true, "net_moment_μB_per_formula_unit": 0.0, "band_gap_with_spin_orbit_eV": 1.5, "dimensions_of_bonding": 3, "is_polar": false, "nearest_neighbours_Å": {"Pu–O": 2.21, "Np–O": 2.22, "Ba–O": 3.13}, "neighbours": {"Ba1": "12 O at 3.13 Å [BaO₁₂ cuboctahedron]", "Ba2": "12 O (9 at 3.13 and 3 at 3.16 Å) [BaO₁₂ cuboctahedron]", "Np": "6 O at 2.22 Å [NpO₆ octahedron]", "Pu": "6 O at 2.21 Å [PuO₆ octahedron]", "O1": "2 Np at 2.22 Å (180° apart) and 4 Ba at 3.13 Å", "O2": "1 Pu at 2.21 Å, 1 Np at 2.22 Å and 4 Ba (3 at 3.13 and 1 at 3.16 Å)"}, "shortest_distances_of_other_pairs_Å": {"Ba–Np": 3.83, "Ba–Pu": 3.84}, "lowest_mixture_of_other_formulas": [{"formula": "BaNpO3", "space_group": "Pnma", "share_of_atoms": 0.667, "formation_energy_eV_per_atom": -3.444, "structure_is_by_analogy": true}, {"formula": "BaPuO3", "space_group": "Pnma", "share_of_atoms": 0.333, "formation_energy_eV_per_atom": -3.381, "structure_is_from": "the Materials Project"}], "energy_above_that_mixture_meV_per_atom": 44}, "notes_on_the_results": {"notes": ["Through its 12 O, Ba1 shares faces with 6 Ba, 6 Np and 2 Pu, and corners with 12 Ba. Through its 12 O, Ba2 shares faces with 6 Ba, 5 Np and 3 Pu, and corners with 12 Ba. Through its 6 O, Np shares faces with 8 Ba, and corners with 3 Np (Np–O–Np 180°) and 3 Pu. Through its 6 O, Pu shares faces with 8 Ba, and corners with 6 Np.", "Occupations of the f shells' natural orbitals, out of 1 for each spin, with U = 1 eV on Np and 1 eV on Pu: Np, majority 0.99 × 3, 0.14 × 3, 0.00 and minority 0.11 × 3, 0.04 × 3, 0.00; Pu, majority 0.99 × 4, 0.17 × 2, 0.14 and minority 0.12 × 2, 0.11, 0.05 × 3, 0.00. These 5f orbitals are found without spin–orbit coupling, which would mix them, so the real states are combinations of them.", "The electrons with a U may settle in several states, and this is the lowest that a search found in this cell."]}, "run_times": {"relaxation_and_ground_state": ["The learned potential PET-OMat, first guess at the structure, which DFT may not use (15 atoms): 10 s on 4 vCPUs (Intel Xeon).", "r²SCAN+U single point, 10 runs (spin-polarised): from 43 s (15 atoms, 36 k-points, light settings) to 3.9 min (15 atoms, 144 k-points) on 4 vCPUs (Intel Xeon), summing to 16 min.", "r²SCAN+U single point, 8 runs (30 atoms, spin-polarised): from 19 s (32 k-points, light settings) to 54 s (18 k-points, light settings) on 16 vCPUs, summing to 5.0 min.", "r²SCAN+U search for the lowest filling of the orbitals, 2 runs (spin-polarised, light settings): 63 s (30 atoms, 9 k-points) and 4.0 min (15 atoms, 18 k-points) on 4 vCPUs (Intel Xeon).", "r²SCAN+U relaxation (15 atoms, 100 k-points, spin-polarised, 9 steps): 3.2 min on 16 vCPUs (Intel Xeon).", "r²SCAN+U single point with band energies, 3 runs (30 atoms, spin-polarised): from 38 s (36 k-points, bands at 6 k-points) to 93 s (72 k-points, bands at 33 k-points) on 16 vCPUs (Intel Xeon), summing to 3.5 min.", "r²SCAN+U+SOC single point with band energies (30 atoms, 36 k-points, bands at 6 k-points): 9.1 min on 16 vCPUs (Intel Xeon).", "Together these used 6.9 vCPU-hours."]}}